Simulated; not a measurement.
{"formula": "C14H15F6IrO", "space_group": "P-1", "property": "orbital make-up of the electronic states", "method": {"name": "r²SCAN+rVV10, with Löwdin's projections of the states", "program": "our DFT code", "known_error": "In our tests on 61 crystals, our DFT code and VASP agreed within 0.05 eV on a centre and 1 point on a share nine times in ten, but another choice of orbitals often changes a share by 10 to 60% of itself, and typically moves a centre by 0.1 eV, or by 0.3 for an early metal's d and 0.7 for a metal's p."}, "notes": ["Our DFT code projects the states on free atoms' orbitals, made orthogonal by Löwdin's method, and our own script averages over energy, so counts and shares are approximate.", "A shell's centre is the mean energy of the middle 80% of its filled states, over all its element's atoms, and its marks are the means around their 10% and 90% points. Its count includes its share of the bonds, so a formally empty shell has one too.", "Energies are from the valence-band top, and states are counted down to −12 eV. A shell may have gaps between its marks, so its centre is a mean and needn't be a level. Weight in a distant band can pull a mark far out, and the centre too.", "The shares of the highest filled and the lowest empty state are means over any states that are degenerate with them. Those within 0.3 eV can differ, since a flatter band nearby can outweigh that state.", "The rest of the states lies in shells that aren't named, such as most elements' outer s, or in no orbital, as between the atoms. Most metals' empty p shells aren't projected on, so their neighbours' counts and shares take in part of that weight.", "These states are calculated without spin–orbit coupling, which would split Ir 5d.", "The remaining notes are on the crystal's structure and ground state.", "In a crystal of molecules, the gap in r²SCAN+rVV10 was typically 35 to 45% narrower than by G₀W₀ in our tests."], "caution": "Some of these results are doubtful; see the notes after them.", "structure": {"cell": {"a": 7.962, "b": 8.319, "c": 11.482, "alpha": 82.58, "beta": 80.6, "gamma": 74.49}, "sites": [["Ir", "2i", 0.0705, 0.0907, 0.2319], ["H", "2i", -0.0909, 0.4075, 0.4453], ["H", "2i", -0.0422, 0.5778, 0.3497], ["H", "2i", 0.0507, 0.1656, 0.908], ["H", "2i", 0.1044, 0.361, 0.8913], ["H", "2i", 0.1986, 0.8851, 1.0023], ["H", "2i", 0.1286, 0.402, 0.3857], ["H", "2i", 0.2518, 0.1805, 0.9463], ["H", "2i", 0.3093, 0.6967, 0.5797], ["H", "2i", 0.2304, 0.5396, 0.1257], ["H", "2i", 0.3466, 0.873, 0.8693], ["H", "2i", 0.3804, 0.8093, 0.6736], ["H", "2i", 0.3566, 0.6968, 0.9732], ["H", "2i", 0.4425, 0.5882, 0.6874], ["H", "2i", 0.3423, 0.3599, 0.0509], ["H", "2i", 0.3411, 0.3577, 0.2053], ["C", "2i", -0.0268, 0.3627, 0.2618], ["C", "2i", 0.0269, 0.2771, 0.0709], ["C", "2i", -0.0092, 0.9507, 0.3537], ["C", "2i", -0.0068, 0.4412, 0.3664], ["C", "2i", 0.1126, 0.2434, 0.9479], ["C", "2i", 0.1419, 0.7482, 0.874], ["C", "2i", 0.1749, 0.6937, 0.757], ["C", "2i", 0.0971, 0.3453, 0.1545], ["C", "2i", 0.2668, 0.8049, 0.9323], ["C", "2i", 0.3352, 0.6976, 0.6698], ["C", "2i", 0.2623, 0.4026, 0.1329], ["C", "2i", 0.2958, 0.9484, 0.2037], ["C", "2i", 0.3935, 0.7877, 0.2652], ["C", "2i", 0.4791, 0.1862, 0.6541], ["O", "2i", 0.0751, 0.1226, 0.5679], ["F", "2i", 0.2832, 0.7056, 0.3354], ["F", "2i", 0.352, 0.1226, 0.7183], ["F", "2i", 0.4028, 0.3322, 0.5976], ["F", "2i", 0.4193, -0.0064, 0.1162], ["F", "2i", 0.4338, 0.9181, 0.4267], ["F", "2i", 0.5056, 0.3202, 0.815]], "relaxed_in": "r²SCAN+rVV10", "starting_structure": "a measured one from the Crystallography Open Database"}, "values": {"filled_shells": {"Ir 5d": {"electrons_per_atom": 7.4, "centre_eV": -2.78, "lower_mark_eV": -7.6, "upper_mark_eV": -0.9}, "H 1s": {"electrons_per_atom": 0.7, "centre_eV": -5.33, "lower_mark_eV": -9.5, "upper_mark_eV": -3.2}, "C 2p": {"electrons_per_atom": 2.7, "centre_eV": -5.55, "lower_mark_eV": -9.5, "upper_mark_eV": -2.2}, "O 2p": {"electrons_per_atom": 4.4, "centre_eV": -6.1, "lower_mark_eV": -8.6, "upper_mark_eV": -2.7}, "F 2p": {"electrons_per_atom": 5.1, "centre_eV": -6.91, "lower_mark_eV": -10.5, "upper_mark_eV": -4.8}}, "shares_within_0.3_eV_of_the_valence_band_top_percent": {"C 2p": 69, "Ir 5d": 9, "O 2p": 6, "F 2p": 6, "H 1s": 5, "the rest": 4}, "shares_within_0.3_eV_of_the_conduction_band_bottom_percent": {"C 2p": 58, "Ir 5d": 25, "F 2p": 7, "H 1s": 2, "O 2p": 2, "the rest": 5}, "shares_of_the_highest_filled_state_percent": {"C 2p": 69, "Ir 5d": 10, "O 2p": 6, "F 2p": 6, "H 1s": 5, "the rest": 4}, "shares_of_the_lowest_empty_state_percent": {"C 2p": 58, "Ir 5d": 25, "F 2p": 7, "H 1s": 2, "O 2p": 2, "the rest": 5}}, "ground_state": {"method": "r²SCAN+rVV10", "program": "our DFT code", "energy_above_hull_meV_per_atom": 237, "magnetic_order": "none"}, "notes_on_the_results": {"notes": ["What a shell has below the lowest energy that is counted, as in the 2s bands of N, O and F, is left out, so its count can be short. That limit may run through a band here, so the marks and centres of F 2p may depend on it.", "The remaining notes are on the crystal's structure and ground state.", "The crystal's relaxation moved far from the starting structure.", "Its volume ends 9% smaller than in the measured structure from which it began. The calculation leaves out thermal and zero-point expansion."]}, "run_times": {"this_property": ["Our DFT code, r²SCAN+rVV10 single point with density of states (74 atoms, 48 k-points, 280-point k-mesh for the density of states): 6.8 min on 16 vCPUs (Intel Xeon)."]}}